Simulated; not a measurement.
{"formula": "TlCo2O4", "space_group": "P2/m", "property": "magnetic ground state among collinear orders", "method": {"name": "r²SCAN+U (U = 2.3 eV on Co)", "program": "dft", "known_error": "On oxides and halides with a U in our tests, it told rightly whether a magnet has a net moment or is an antiferromagnet in 158 of 184, missed measured ordered moments by 0.3 μB on average, and gave an order to 10 of 11 that really have none. Its competing phases and elements may have used any of our builds. Put on one zero, their energies agreed within 0.13 meV per atom in nine of ten, but about one magnetic run in fifty ended in another state."}, "notes": ["The moments are spins alone, and a site's is that within a sphere whose radius is about 0.4 of its atom's shortest bond.", "A label such as Co1 counts that element's sites, in the structure's order.", "The values with spin–orbit coupling rest on a further run, with no atom moved and the spins started along c. All the others leave it out.", "In our tests on oxides, the gap in r²SCAN with a U missed measured ones by 0.5 eV on average, and was about as often too wide as too narrow."], "caution": "Some of these results are doubtful; see the notes after them.", "values": {"magnetic_order": "antiferromagnetic", "kind_of_order_is_decided_in_this_method": true, "net_moment_μB_per_formula_unit": 0.0, "site_moments_μB": {"Co1": [1.01, -1.01]}, "with_spin_orbit": {"sizes_of_spin_moments_μB": {"Co": {"from": 0.01, "to": 1.01}}}, "without_it_on_the_same_k_points": {"sizes_of_spin_moments_μB": {"Co": {"from": 0.0, "to": 1.01}}}, "list_of_orders": [{"order": "the ground state's order (spins opposed in all of the Co1–Co1 pairs at 2.89 Å, all at 4.83 Å and all at 6.67 Å)", "energy_meV_per_magnetic_atom": -32}, {"order": "spins opposed in all of the Co1–Co1 pairs at 2.89 Å, all at 4.83 Å and none at 6.67 Å", "energy_meV_per_magnetic_atom": -32}, {"order": "spins opposed in all of the Co1–Co1 pairs at 2.89 Å, none at 4.83 Å and all at 6.67 Å", "energy_meV_per_magnetic_atom": -14.5}, {"order": "spins opposed in half of the Co1–Co1 pairs at 2.89 Å, all at 4.83 Å and none at 6.67 Å", "energy_meV_per_magnetic_atom": -14.2}, {"order": "parallel spins", "energy_meV_per_magnetic_atom": 0}]}, "structure": {"cell": {"a": 4.828, "b": 2.892, "c": 6.655, "beta": 103.05}, "sites": [["Tl", "1a", 0, 0, 0], ["Co", "1f", 0, 0.5, 0.5], ["Co", "1g", 0.5, 0, 0.5], ["O", "2m", 0.2062, 0, 0.6479], ["O", "2n", 0.2841, 0.5, 0.3532]], "relaxed_in": "r²SCAN+U (U = 2.3 eV on Co)", "starting_structure": "a calculated one, made by putting other elements into a structure from the Materials Project or the Crystallography Open Database and relaxing it with the learned potential PET-OMat"}, "ground_state": {"method": "r²SCAN+U", "program": "dft", "energy_above_hull_meV_per_atom": 163}, "notes_on_the_results": {"notes": ["By their coarse meshes of k-points, the list's energies can be several meV off.", "Spins are opposed in all of the Co1–Co1 pairs at 2.89 Å. The spins form alternating (1 1 −1) layers, 2.4 Å apart.", "This is the lowest state found from 15 collinear starts. The list's distances and energies, per magnetic atom, are from rougher runs with fewer k-points, on the structure relaxed from parallel spins. With the two compared states relaxed and with the full k-points, this state lies 32 meV per magnetic atom below parallel spins. The list leaves out further states, from −13.8 up. The atoms that count as magnetic here are half of the Co.", "The electrons with a U may settle in several states, and this is the lowest that a search found in this cell. A run that starts from free atoms' orbitals, with high parallel spins, ends instead in a metal with moments of 2.8 μB. That lies 285 meV per atom above the lowest state that a search of the orbitals finds, with both on a starting guess that a learned potential had relaxed and DFT hadn't."]}}